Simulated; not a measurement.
{"formula": "K4(H3PO4)(HSO4)2(SO4)", "space_group": "P1", "property": "relaxed structure and formation energy", "method": {"name": "r²SCAN", "program": "dft", "known_error": "On oxides and halides in our tests, it missed measured formation enthalpies by 0.07 eV per atom and volumes by 1% on average. Its competing phases and elements may have used any of our builds. Put on one zero, their energies agreed within 0.13 meV per atom in nine of ten, but about one magnetic run in fifty ended in another state."}, "notes": ["A learned potential took the relaxation's first steps, and DFT finished it. No distortion of lower symmetry was looked for, except any that an order of spins or orbitals brings, so the crystal may be unstable against one.", "The hull is built from a list of measured and predicted phases of these elements, in the same method. Most of those were relaxed by a learned potential and then loosely by DFT, which in a few left the potential's cell as it was.", "A label such as K1 counts that element's sites, in the structure's order.", "Our list of phases has no other structure of this formula, so none was compared.", "The relaxed crystal is itself among the listed phases, one from the Materials Project.", "The gap in r²SCAN is typically 20 to 30% too narrow, by our tests."], "structure": {"cell": {"a": 7.181, "b": 7.519, "c": 7.595, "alpha": 70.97, "beta": 88.08, "gamma": 86.21}, "sites": [["K", "1a", 0, 0, 0], ["K", "1a", 0.0646, 0.4779, 0.4498], ["K", "1a", 0.3642, 0.5411, 0.8853], ["K", "1a", 0.6977, 0.9163, 0.5622], ["H", "1a", 0.2779, 0.156, 0.2572], ["H", "1a", 0.4003, 0.716, 0.1423], ["H", "1a", 0.5431, 0.2034, 0.7495], ["H", "1a", 0.6539, 0.7961, 0.2648], ["H", "1a", 0.7729, 0.3199, 0.198], ["P", "1a", 0.4907, 0.0093, 0.0323], ["S", "1a", 0.1596, 0.9533, 0.5003], ["S", "1a", 0.5641, 0.4569, 0.4256], ["S", "1a", 0.897, 0.5168, 0.9532], ["O", "1a", 0.0128, 0.587, 0.0682], ["O", "1a", 0.0021, 0.4734, 0.8035], ["O", "1a", 0.0523, -0.0111, 0.6528], ["O", "1a", 0.0474, 0.8799, 0.3847], ["O", "1a", 0.2131, 0.1572, 0.3771], ["O", "1a", 0.3332, 0.8402, 0.5579], ["O", "1a", 0.3659, 0.1635, 0.063], ["O", "1a", 0.376, 0.839, 0.0347], ["O", "1a", 0.422, 0.5221, 0.2771], ["O", "1a", 0.4675, 0.3894, 0.6086], ["O", "1a", 0.594, 0.0786, 0.8397], ["O", "1a", 0.6501, 0.9333, 0.1764], ["O", "1a", 0.6803, 0.6161, 0.4177], ["O", "1a", 0.6872, 0.3016, 0.3997], ["O", "1a", 0.7271, 0.6358, 0.893], ["O", "1a", 0.8342, 0.3157, 0.0782]], "relaxed_in": "r²SCAN", "before_relaxation": {"source": "a calculated one from the Materials Project", "space_group": "P1", "cell": {"a": 7.387, "b": 7.618, "c": 7.645, "alpha": 70.79, "beta": 87.85, "gamma": 85.53}, "sites": [["K", "1a", 0, 0, 0], ["K", "1a", 0.0718, 0.4864, 0.4471], ["K", "1a", 0.373, 0.5527, 0.8872], ["K", "1a", 0.6965, 0.93, 0.5596], ["H", "1a", 0.2846, 0.1639, 0.2541], ["H", "1a", 0.4033, 0.7328, 0.1391], ["H", "1a", 0.5446, 0.2169, 0.748], ["H", "1a", 0.6555, 0.7983, 0.268], ["H", "1a", 0.7854, 0.3243, 0.1895], ["P", "1a", 0.4944, 0.0205, 0.0327], ["S", "1a", 0.1616, 0.9647, 0.499], ["S", "1a", 0.5701, 0.4669, 0.4213], ["S", "1a", 0.9078, 0.5232, 0.9465], ["O", "1a", 0.0152, 0.5927, 0.0657], ["O", "1a", 0.0169, 0.4811, 0.7998], ["O", "1a", 0.0519, 0.0061, 0.6468], ["O", "1a", 0.0537, 0.8931, 0.3816], ["O", "1a", 0.2199, 0.1652, 0.3756], ["O", "1a", 0.3287, 0.8473, 0.5637], ["O", "1a", 0.3754, 0.1754, 0.0677], ["O", "1a", 0.379, 0.8549, 0.0304], ["O", "1a", 0.4287, 0.5355, 0.275], ["O", "1a", 0.4785, 0.3999, 0.6068], ["O", "1a", 0.5939, 0.0899, 0.8392], ["O", "1a", 0.6505, 0.9378, 0.1759], ["O", "1a", 0.6839, 0.6249, 0.4131], ["O", "1a", 0.6896, 0.3125, 0.3924], ["O", "1a", 0.7403, 0.6402, 0.883], ["O", "1a", 0.8483, 0.3208, 0.0702]]}}, "values": {"formation_energy_eV_per_atom": -1.751, "energy_above_hull_meV_per_atom": 0, "cohesive_energy_eV_per_atom": 4.26, "band_gap_eV": 6.17, "gap_is_direct": false, "least_direct_gap_eV": 6.19, "density_g_per_cm3": 2.34, "volume_Å3_per_atom": 13.34, "magnetic_order": "none", "dimensions_of_bonding": 3, "is_polar": true, "nearest_neighbours_Å": {"H–O": 1.01, "S–O": 1.46, "P–O": 1.49, "K–O": 2.68}, "neighbours": {"K1 and K2": "9 O at 2.68 to 3.50 Å [more O from 3.75 Å]", "K3 and K4": "8 O at 2.71 to 2.97 Å", "H1, H3 and H5": "1 O at 1.01 to 1.02 Å, facing 1 O at 1.54 to 1.60 Å (O–H···O 173 to 178°)", "H2 and H4": "1 O at 1.02 to 1.03 Å, facing 1 O at 1.47 to 1.49 Å (O–H···O 168 to 170°)", "P": "4 O (1 at 1.49 and 3 at 1.56 Å)", "S1, S2 and S3": "4 O at 1.46 to 1.59 Å", "O1 and O4": "1 S at 1.46 to 1.47 Å and 3 K at 2.77 to 2.97 Å", "O2 and O3": "1 S at 1.46 Å and 3 K (2 at 2.68 to 2.81 and 1 at 3.38 to 3.50 Å)", "O5 and O16": "1 H at 1.01 Å, 1 S at 1.58 to 1.59 Å and 1 K at 2.78 to 2.81 Å", "O6, O9 and O15": "1 S at 1.46 to 1.48 Å and 2 K at 2.71 to 2.97 Å", "O7": "1 P at 1.49 Å and 2 K at 2.72 and 3.09 Å", "O8, O11 and O12": "1 H at 1.02 to 1.03 Å, 1 P at 1.56 Å and 2 K at 2.80 to 3.14 Å", "O10 and O14": "1 S at 1.48 Å and 2 K (1 at 2.75 to 2.76 and 1 at 3.12 to 3.18 Å)", "O13": "1 H at 1.47 Å (bonded to another atom), 1 S at 1.49 Å and 2 K at 2.82 and 2.87 Å"}, "shortest_distances_of_other_pairs_Å": {"K–S": 3.35, "K–P": 3.55, "K–K": 3.96}, "lowest_mixture_of_other_formulas": [{"formula": "K2H3PSO8", "space_group": "P-1", "share_of_atoms": 0.517, "formation_energy_eV_per_atom": -1.826, "structure_is_from": "the Materials Project"}, {"formula": "KHSO4", "space_group": "Pbca", "share_of_atoms": 0.483, "formation_energy_eV_per_atom": -1.667, "structure_is_from": "the Materials Project"}], "energy_above_that_mixture_meV_per_atom": -2}, "notes_on_the_results": {"notes": ["The formation energy is relative to bcc K, H₂ molecules, black P (measured enthalpies usually start from red P or else from white P, which lies higher), orthorhombic S₈ and O₂ molecules.", "No moments survive from a start with parallel spins.", "The band gap is indirect, from a point near k = (−0.17, 0.28, 0.4) to Γ. The least direct gap lies at Γ. Here k is in the reciprocal axes of the conventional cell."]}, "run_times": {"relaxation_and_ground_state": ["The learned potential PET-MAD, first guess at the structure, which DFT may not use (29 atoms): 32 s on 4 vCPUs (AMD EPYC).", "r²SCAN single point, 2 runs (29 atoms): 16 s (24 k-points, spin-polarised) and 49 s (120 k-points) on 16 vCPUs (Intel Xeon).", "r²SCAN relaxation (29 atoms, 24 k-points, 6 steps): 15 s on 16 vCPUs (Intel Xeon).", "r²SCAN single point with band energies, 2 runs (29 atoms, 24 k-points): 18 s (bands at 30 k-points) and 33 s (bands at 105 k-points) on 16 vCPUs (Intel Xeon).", "Together these used 37 vCPU-minutes."]}}